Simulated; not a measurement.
{"material": "amorphous B₅₄Al₂₆Ca₂₀ oxide", "family": "silicate glasses and oxynitrides", "design": {"base": "B", "second": "Al", "second_percent": 26, "third": "Ca", "third_percent": 20, "fourth": null, "fourth_percent": 0, "nitrogen": 0}, "nominal_atomic_percent": {"Al": 10.83, "B": 22.5, "Ca": 8.33, "O": 58.33}, "method": "One cell of this glass, which learned potentials quenched from the melt and DFT then relaxed. One cell's values scatter about the glass's. Springs kept the hot anions from pairing. So fast a quench leaves more disorder than a real glass has, and the composition may really crystallise or unmix. VASP then calculated the cells in r²SCAN+rVV10 at one k-point, without spin. A cell counts as relaxed if no force is over 0.15 eV/Å. A learned potential proposes how the ions follow a strain or a field, and directions in which it slides are pinned. That can leave one cell's modulus a fifth too high. The moduli are Voigt's averages, an upper bound. Neighbours are counted within 1.32 times the cation's usual distance to its three nearest anions, and their means are over the cations. The mean bond length averages each kind of bond's median. The formation energy is from the elements' crystals and molecules, whose runs had their own cutoff and k-meshes, with no correction. The electrons' responses are plain r²SCAN's. The spectrum is of independent electrons on a finer mesh, with the empty bands raised by HSE06's shift. Tauc's line is fitted where α is 30,000 to 200,000 per cm, and no gap is given where it ends well below the cells' lowest transitions. The index is at 633 nm, from ε∞ in a finite field, with that spectrum's dispersion.", "check_against_measurements": {"summary": "Against measurements on dense films and bulk glasses of oxides and oxynitrides, this method's mean error, and its root-mean-square error in a change, were: density 1% low and 5% (45 cases); Young's modulus 18% low and 21% (29 cases); index 1% high and 3% (34 cases); dielectric constant κ 3% low and 37% (76 cases); Tauc gap 13% low and 23% (31 cases, and 1 with no value). Over amorphous materials of all sorts, they were 1% high and 2% for 50 bond lengths, and 1% high and 13% for 53 coordination numbers. No formation energy or thermal conductivity was compared.", "properties": {"density": {"bar": "met", "least_change_taken_as_resolved": "12%"}, "Young's modulus": {"bar": "missed, with an error in a change of 21% (23% among films), against a bar of 11% and 64% for predicting no change", "least_change_taken_as_resolved": "26%"}, "refractive index": {"bar": "missed, with an error in a change of 4.1% among films, against a bar of 3.5% and 19% for predicting no change", "least_change_taken_as_resolved": "7%"}, "dielectric constant κ": {"bar": "missed, with an error in a change of 37% (45% among films), against a bar of 15% and 90% for predicting no change", "least_change_taken_as_resolved": "57%"}, "Tauc gap": {"bar": "missed, with an error in a change of 23%, against a bar of 9% and 39% for predicting no change", "least_change_taken_as_resolved": "26%"}, "mean bond length": {"bar": "missed, with an error in a change of 2.7% among films, against a bar of 2% and 22% for predicting no change", "least_change_taken_as_resolved": "4%"}, "mean coordination number": {"bar": "missed, with an error in a change of 13% (15% among films), against a bar of 10% and 69% for predicting no change", "least_change_taken_as_resolved": "17%"}}}, "atoms_in_the_cell": {"Al": 11, "B": 23, "Ca": 8, "O": 59}, "density_g_per_cm3": 2.43, "youngs_modulus_gpa": 56.284, "mean_coordination": 4.119, "mean_bond_length_angstrom": 1.826, "formation_energy_ev_per_atom": -2.894, "bulk_modulus_gpa": 42.568, "shear_modulus_gpa": 21.992, "failures": [], "structure_from_the_learned_potential": {"cubic_cell_side_angstrom": 10.733, "positions_angstrom": {"Al": [[1.909, 9.224, 5.044], [6.189, 9.99, 3.76], [0.488, 6.927, 3.657], [7.725, 5.809, 0.671], [2.301, 5.399, 5.95], [7.03, 8.464, 10.341], [10.19, 4.919, 1.365], [1.616, 7.691, 8.055], [4.266, 6.939, 8.06], [8.474, 1.15, 3.514], [4.683, 4.024, 4.322]], "B": [[3.98, 9.298, 8.274], [10.549, 4.323, 6.994], [6.634, 7.627, 2.604], [3.286, 3.456, 0.101], [1.113, 2.989, 0.178], [8.994, 9.575, 1.598], [7.692, 10.497, 8.679], [4.607, 8.362, 5.136], [9.577, 2.868, 5.447], [4.206, 1.144, 8.139], [0.51, 9.703, 2.697], [1.512, 0.956, 3.803], [7.84, 3.491, 1.732], [6.099, 1.728, 4.985], [9.068, 7.316, 5.638], [5.439, 9.342, 1.391], [10.163, 3.402, 9.215], [2.669, 5.764, 9.943], [10.54, 9.008, 7.051], [6.624, 1.474, 7.541], [8.224, 2.018, 9.198], [5.653, 5.987, 5.922], [10.033, 0.497, 5.895]], "Ca": [[6.0, 1.403, 0.625], [10.483, 7.691, 10.541], [4.979, 5.485, 0.978], [1.996, 4.271, 2.866], [5.096, 3.737, 8.245], [8.132, 5.148, 4.331], [7.028, 8.655, 6.66], [2.032, 2.278, 6.165]], "O": [[1.621, 5.935, 4.472], [3.959, 5.93, 9.481], [9.363, 5.783, 0.108], [8.396, 8.703, 0.726], [7.941, 6.679, 6.002], [10.27, 1.906, 6.16], [5.086, 8.542, 7.936], [0.956, 0.242, 2.718], [0.434, 6.131, 2.113], [5.725, 9.601, 0.091], [9.718, 6.894, 4.498], [3.406, 4.115, 5.534], [5.304, 9.543, 5.189], [7.102, 8.503, 3.504], [3.74, 10.599, 7.994], [10.387, 9.269, 1.702], [6.709, 6.76, 10.355], [9.402, 8.433, 6.364], [7.036, 4.135, 0.793], [5.99, 4.953, 5.1], [10.417, 10.461, 6.958], [6.085, 1.99, 6.329], [9.552, 0.181, 4.683], [7.314, 0.205, 7.433], [3.326, 8.303, 4.819], [7.649, 2.21, 2.098], [7.513, 2.499, 8.154], [2.389, 2.457, 0.38], [4.578, 3.304, 10.584], [1.591, 2.28, 3.847], [1.585, 6.477, 9.58], [8.729, 2.686, 4.438], [5.329, 2.408, 4.142], [1.954, 0.224, 4.908], [5.523, 1.362, 8.579], [3.455, 2.208, 7.867], [0.017, 8.417, 8.41], [0.712, 3.142, 9.606], [9.784, 4.189, 5.83], [8.426, 10.574, 2.264], [8.83, 4.299, 2.281], [0.412, 3.469, 1.215], [1.119, 8.565, 6.441], [2.775, 6.607, 7.128], [4.168, 4.589, 2.779], [1.14, 4.446, 6.911], [5.478, 8.006, 1.836], [2.655, 4.762, 0.216], [9.859, 4.189, 8.162], [6.923, 0.711, 4.417], [7.709, 9.173, 8.892], [5.348, 7.223, 5.381], [5.325, 10.384, 2.264], [9.167, 2.719, 9.876], [2.997, 8.52, 8.802], [5.428, 5.821, 7.265], [0.962, 8.711, 3.57], [7.154, 6.4, 2.318], [7.977, 0.718, 9.668]]}}, "structure_relaxed_by_dft": {"cubic_cell_side_angstrom": 10.735, "positions_angstrom": {"Al": [[1.903, 9.226, 5.057], [6.205, 9.989, 3.75], [0.475, 6.941, 3.662], [7.726, 5.791, 0.643], [2.297, 5.412, 5.952], [7.027, 8.451, 10.321], [10.2, 4.935, 1.37], [1.616, 7.692, 8.066], [4.278, 6.942, 8.062], [8.465, 1.142, 3.515], [4.681, 4.024, 4.321]], "B": [[3.972, 9.32, 8.266], [10.537, 4.337, 6.994], [6.62, 7.605, 2.588], [3.31, 3.455, 0.096], [1.133, 3.016, 0.171], [8.967, 9.561, 1.612], [7.731, 10.489, 8.677], [4.608, 8.362, 5.128], [9.568, 2.863, 5.45], [4.231, 1.159, 8.133], [0.484, 9.714, 2.715], [1.496, 0.967, 3.823], [7.853, 3.479, 1.722], [6.092, 1.722, 4.994], [9.048, 7.299, 5.636], [5.43, 9.331, 1.376], [10.169, 3.437, 9.224], [2.676, 5.778, 9.953], [10.529, 8.995, 7.061], [6.652, 1.464, 7.546], [8.252, 2.019, 9.214], [5.665, 5.986, 5.928], [10.026, 0.493, 5.905]], "Ca": [[6.003, 1.397, 0.623], [10.472, 7.695, 10.543], [4.979, 5.503, 0.98], [2.003, 4.279, 2.895], [5.206, 3.739, 8.273], [8.125, 5.126, 4.33], [7.03, 8.667, 6.663], [2.051, 2.289, 6.184]], "O": [[1.612, 5.958, 4.48], [3.97, 5.964, 9.501], [9.371, 5.77, 0.095], [8.372, 8.691, 0.73], [7.903, 6.674, 5.982], [10.262, 1.903, 6.174], [5.083, 8.556, 7.931], [0.93, 0.255, 2.738], [0.429, 6.163, 2.108], [5.729, 9.595, 0.074], [9.706, 6.875, 4.499], [3.386, 4.128, 5.505], [5.323, 9.537, 5.182], [7.086, 8.481, 3.49], [3.732, 10.625, 7.979], [10.362, 9.271, 1.721], [6.71, 6.747, 10.335], [9.386, 8.41, 6.378], [7.048, 4.116, 0.773], [5.987, 4.945, 5.099], [10.402, 10.451, 6.965], [6.11, 1.991, 6.339], [9.55, 0.18, 4.684], [7.36, 0.203, 7.427], [3.325, 8.329, 4.805], [7.654, 2.198, 2.094], [7.529, 2.501, 8.173], [2.404, 2.459, 0.36], [4.606, 3.306, 10.58], [1.576, 2.294, 3.871], [1.586, 6.489, 9.589], [8.721, 2.677, 4.436], [5.29, 2.393, 4.169], [1.938, 0.228, 4.927], [5.554, 1.331, 8.588], [3.52, 2.252, 7.857], [0.007, 8.411, 8.421], [0.722, 3.191, 9.602], [9.77, 4.185, 5.831], [8.384, 10.549, 2.29], [8.838, 4.3, 2.272], [0.44, 3.502, 1.214], [1.111, 8.554, 6.448], [2.784, 6.609, 7.135], [4.174, 4.588, 2.773], [1.127, 4.463, 6.901], [5.462, 7.989, 1.814], [2.667, 4.763, 0.213], [9.843, 4.214, 8.165], [6.917, 0.716, 4.412], [7.73, 9.161, 8.887], [5.323, 7.212, 5.387], [5.323, 10.37, 2.257], [9.192, 2.726, 9.891], [2.987, 8.544, 8.796], [5.443, 5.822, 7.277], [0.94, 8.723, 3.59], [7.138, 6.376, 2.289], [8.019, 0.705, 9.672]]}}, "run_times": ["melt and quench on the learned potential PET-MAD-S 1.6 (with VASP's single points, to correct its pressure), 6 runs (101 to 103 atoms): 5,490 to 7,942 s each on 4 vCPUs (AMD EPYC).", "r²SCAN+rVV10 relaxation in VASP, 6 runs (101 to 103 atoms): 253 to 1,242 s each on 16 vCPUs (AMD EPYC, Intel Xeon).", "r²SCAN response to a field in VASP, 4 runs (101 to 103 atoms): 1,097 to 1,628 s each on 16 vCPUs (AMD EPYC, Intel Xeon).", "r²SCAN+rVV10 force constants in VASP, 4 runs (101 to 103 atoms): 676 to 762 s each on 16 vCPUs (AMD EPYC, Intel Xeon).", "r²SCAN+rVV10 elastic constants in VASP, 5 runs (101 to 103 atoms): 796 to 1,305 s each on 16 vCPUs (AMD EPYC, Intel Xeon).", "HSE06 levels in VASP, 4 runs (101 to 103 atoms): 140 to 262 s each on 16 vCPUs (AMD EPYC).", "r²SCAN optical spectrum in VASP, 4 runs (101 to 103 atoms): 348 to 494 s each on 16 vCPUs (AMD EPYC, Intel Xeon).", "r²SCAN+rVV10 elastic constants in VASP, with no result: 914 s on 16 vCPUs (AMD EPYC)."]}